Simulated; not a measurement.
{"film": "fluorosilicate glass (SiOF) with 7% F", "gas": "He", "method": "Plane-wave PAW DFT in VASP 6.6.1, at Γ, in fixed periodic cells with one neutral molecule or atom of the gas. The learned potential PET-MAD-S 1.6, with D3, proposed the sites and paths, and chose the optimiser's steps. Any structure here was then relaxed on r²SCAN+rVV10's own forces, with a cutoff of 400 eV and VASP's standard PAW datasets for most non-metals. Those settings also gave the vibrations, and leave multiple bonds such as N₂'s about 1% too long. Energies are single points at those structures, with more accurate datasets and a cutoff of 600 eV, in r²SCAN+rVV10, rev-vdW-DF2, PBE0-D3(BJ) and r²SCAN. The last lacks long-range dispersion, and any of them may prefer another site or path than the first's. Spin is assumed to be absent. Energies have no zero-point or thermal term, unless they say so.", "cells": "The film is modelled by 5 periodic cells, with no surface, which were chosen from 12 for a low energy and a wide gap. Each was built from chosen groups, with no dangling bond, by Wooten, Winer and Weaire's bond switching on our own rough springs, at a chosen 2.1 g/cm³, so its chemistry is assumed, and a deposited film has more defects. The learned potential PET-MAD-S 1.6 then relaxed each, with or without a brief anneal, and kept whichever of 50 or more local disturbances lowered it, and r²SCAN+rVV10 relaxed it to zero stress. This case tried 5 of them, with their atoms relaxed again in VASP.", "check_against_measurements": "This case has no verdict of its own. r²SCAN+rVV10's medians, with zero-point energy, were compared with measurements by marks that were set beforehand. Plain, melt-quenched amorphous SiO₂ passes, against silica glass. For He, Ne, H₂, O₂, Ar and N₂ the barriers to diffusion are off by 0.11 eV (14%) on average, and the permeabilities, at 200 to 1,000 °C, by a factor of 5. With Kr too, the permeabilities' activation energies are off by 0.16 eV (19%). Ar's barriers are too high, and O₂'s and N₂'s too low. SiO₂ of ordinary density that was built by bond switching is too open: its permeabilities are about 30 times too high, and their activation energies just miss their mark of 25%. A looser set of four barriers to diffusion, whose real films may differ from these cells, is off by 44%, and misses its mark of 35%. He's in amorphous ZrSiO₄ is within 1%, and water's is too low by under 10% in SiO₂ and by about a quarter in porous SiCOH, but H₂'s in hydrogenated carbon is six times too high. Against membranes that probably have pores or defects, with no mark, the activation energies of He and H₂ in SiC:H are six to eight times too high, and in the most methylated SiCOH, He's is about 20% too high and CO₂'s a third of the measured one. So a deposited film may pass a gas far more easily than these cells do.", "known_errors": "These are of the barrier to permeation in r²SCAN+rVV10, with percentages of the values' mean size. A case's cells scatter by 0.42 eV (37%) on average, as a standard deviation, so a median of five is itself rough. In cells of 22 films, nearly all of light elements, eight k-points or single points in a second code (our DFT code) each moved it by under 0.01 eV (under 1%) on average. Relaxing at the final settings moved it by 0.02 eV (1%), mostly through one cell that fell by a fifth. In the learned potential, eight copies of the cell with one molecule lowered it by 0.04 eV (3%) on average, and by up to 0.12 eV, in the 20 that converged. A harder search from another seed gave the same value, to 0.03 eV, in 24 of 28 cells, a lower one in two, a higher one in one, and no path in one. ", "film_alone": {"atoms_in_a_cell": {"Si": 36, "F": 8, "O": 68}, "density_g_per_cm3": 2.19, "median_gap_at_Γ_eV": {"r²SCAN+rVV10": 6.45, "rev-vdW-DF2": 5.65, "PBE0-D3(BJ)": 8.45, "r²SCAN": 6.57}}, "definitions": "A cell's path is the lowest that was found on which the gas can go on without end, in any one direction, through the periodic film. A window is a narrow place between two voids, and a top is a maximum of the energy along a path. The barrier to permeation is the highest top's energy minus the free gas's, and is negative where the whole path lies below that. The barrier to diffusion is that top's energy minus the cell's lowest site's, for a gas that has come to equilibrium among the sites. The gas has to stay whole, with no new covalent bond, though it may bind to a metal's ion, and H₂O, NH₃, HF and H₂ to any cation. Nothing here includes pinholes, cracks, grain boundaries, pores wider than a cell or transport after a reaction, any of which can carry far more in a real film. The potential searched the windows, dropping any hop in which the gas reacts, and it alone shows that a path joins up. DFT converged those of its tops that could be the highest, and their rivals, and then relaxed to both sides of the highest. A ring is a loop of the film's bonds at that top. The gas is followed in straight lines from the top to the minima on both sides, and may cross the smallest ring well before or after the top, which counts only if that ring is still whole. A larger ring is also named if one was found around the gas at the top. A top's lowest vibration is taken for the one along the path, and is left out. The gas's vibrations are harmonic, with the film held. One whose force constant is negative or under 0.05 eV/Å² is listed as soft, and is raised to that wherever it's used. The film's strain energy is that of its atoms as they stand, with the gas taken away, minus the relaxed film's. Two of the film's atoms count as bonded up to 0.33 Å beyond their covalent radii's sum, but not a metal to a metal, Si or Ge, nor two cations that only share an edge. A bond is listed as broken or made only if their distance also changes by more than 0.5 Å.", "cells_with_a_value": 5, "median_barrier_to_permeation_eV": {"r²SCAN+rVV10": 0.14, "rev-vdW-DF2": 0.16, "PBE0-D3(BJ)": 0.16, "r²SCAN": 0.19}, "methods_with_dispersion_agree_on_that": {"on_the_sign": true, "spread_eV": 0.02, "as_a_percent_of_r²SCAN+rVV10's": 14}, "median_barrier_to_diffusion_eV": {"r²SCAN+rVV10": 0.19, "rev-vdW-DF2": 0.22, "PBE0-D3(BJ)": 0.21, "r²SCAN": 0.2}, "r²SCAN+rVV10's_medians_with_the_gas's_zero-point_energy_eV": {"permeation": 0.18, "diffusion": 0.21}, "rough_permeability": {"about": "By transition-state theory at each cell's highest top alone: (kT/h) × (q_top/q_gas) × exp(−E/kT) × L²/(3V) ÷ RT. E is the barrier to permeation with no zero-point energy, L the path's repeat and V the cell's volume. q_top is the partition function of the gas's vibrations there, less the lowest, and q_gas the free ideal gas's in a unit volume, both from the bottoms of their wells. Every method takes r²SCAN+rVV10's vibrations. For a dilute gas, the flux through a film is this times the difference in pressure, divided by the thickness. It leaves out other paths and tops, tunnelling, the film's own motion and any change in the film on heating. It's therefore uncertain by a power of ten at best, and by many where the barrier is high, the film is cold or the cells differ.", "median_log10_of_mol_per_m_s_Pa": {"25 °C": {"r²SCAN+rVV10": -15.8, "rev-vdW-DF2": -16.0, "PBE0-D3(BJ)": -16.0, "r²SCAN": -16.6}, "200 °C": {"r²SCAN+rVV10": -14.7, "rev-vdW-DF2": -14.9, "PBE0-D3(BJ)": -14.9, "r²SCAN": -15.2}, "400 °C": {"r²SCAN+rVV10": -14.2, "rev-vdW-DF2": -14.3, "PBE0-D3(BJ)": -14.3, "r²SCAN": -14.5}, "900 °C": {"r²SCAN+rVV10": -13.6, "rev-vdW-DF2": -13.6, "PBE0-D3(BJ)": -13.6, "r²SCAN": -13.8}}, "r²SCAN+rVV10's_in_each_cell": {"25 °C": [-16.3, -15.8, -18.0, -14.4, -13.2], "200 °C": [-15.1, -14.7, -16.2, -13.8, -12.9], "400 °C": [-14.5, -14.2, -15.3, -13.5, -12.7], "900 °C": [-13.8, -13.6, -14.3, -13.1, -12.5]}}, "by_cell": {"cell 1": {"search": "The potential tried 73 windows and relaxed 29 hops among 21 sites, in 8,473 force calls. The path repeats after 11.6 Å. DFT was run at 1 of its 6 tops, and at 0 of rival paths.", "highest_top": {"energy_above_the_free_gas_eV": {"r²SCAN+rVV10": 0.17, "rev-vdW-DF2": 0.19, "PBE0-D3(BJ)": 0.18, "r²SCAN": 0.21}, "r²SCAN+rVV10": {"it_is": "a converged saddle", "zero-point_energy_above_the_free_gas's_eV": 0.04, "gas's_wavenumbers_per_cm": [180, 410], "nearest_contacts_Å": "He···O 2.37, He···O 2.48, He···O 2.58, He···O 2.76, He···Si 2.78, He···O 2.90", "gas's_Bader_charge": -0.01, "from_its_centre_to_the_untouched_film's_nearest_atom_Å": 2.1, "film's_largest_move_Å": "F 0.33", "film's_strain_energy_eV": 0.07, "film's_bonds_changed": "none", "film's_atoms_within_4_Å_of_that_centre": "O -0.31 1.07 2.09; O 0.03 -0.60 -2.40; O 1.47 -2.02 -0.64; O -1.60 1.42 -1.74; Si 0.36 -2.07 -1.82; O 1.02 -1.18 2.45; Si -0.14 -0.22 3.04; Si -1.24 0.29 -2.82; O -1.01 -2.65 -1.24; O -1.47 2.82 0.44; Si -1.14 2.44 1.96; Si -2.37 2.53 -0.86; O -1.53 -1.04 3.07; O -1.79 -2.93 1.26; F 2.57 1.08 -2.80; Si 2.31 -3.21 0.06; F -2.50 -0.65 -3.01"}}, "barrier_to_diffusion_eV": {"r²SCAN+rVV10": 0.22, "rev-vdW-DF2": 0.25, "PBE0-D3(BJ)": 0.23, "r²SCAN": 0.22}, "the_step_across_that_top_in_r²SCAN+rVV10": {"gas's_move_Å": 5.4, "film's_largest_move_Å": 0.1, "smallest_ring_found_that_the_gas_passes_through": "Si₇O₇", "top_above_the_minima_on_its_two_sides,_at_the_relaxations'_settings_eV": [0.15, 0.22]}}, "cell 2": {"search": "The potential tried 72 windows and relaxed 22 hops among 22 sites, in 6,843 force calls. The path repeats after 11.8 Å. DFT was run at 2 of its 4 tops, and at 0 of rival paths.", "highest_top": {"energy_above_the_free_gas_eV": {"r²SCAN+rVV10": 0.14, "rev-vdW-DF2": 0.16, "PBE0-D3(BJ)": 0.16, "r²SCAN": 0.19}, "r²SCAN+rVV10": {"it_is": "a converged saddle", "zero-point_energy_above_the_free_gas's_eV": 0.04, "gas's_wavenumbers_per_cm": [170, 400], "nearest_contacts_Å": "He···O 2.42, He···O 2.46, He···F 2.55, He···O 2.63, He···O 2.81, He···Si 2.84", "gas's_Bader_charge": -0.01, "from_its_centre_to_the_untouched_film's_nearest_atom_Å": 2.21, "film's_largest_move_Å": "O 0.23", "film's_strain_energy_eV": 0.04, "film's_bonds_changed": "none", "film's_atoms_within_4_Å_of_that_centre": "O 1.12 -1.02 -1.88; O -1.72 1.28 1.22; F 2.46 -0.64 0.28; O -0.36 -0.52 2.55; O -0.95 2.46 -0.98; Si -1.84 0.00 2.16; Si 2.52 -0.49 -1.30; Si -2.23 2.05 -0.09; O -2.64 -1.20 1.41; O 2.74 1.05 -1.69; O -3.16 1.08 -1.01; Si 0.33 -1.37 -3.24; O -1.12 -1.99 -2.89; Si 0.10 -1.81 3.40; O 0.15 -3.04 2.37"}}, "barrier_to_diffusion_eV": {"r²SCAN+rVV10": 0.19, "rev-vdW-DF2": 0.22, "PBE0-D3(BJ)": 0.21, "r²SCAN": 0.2}, "the_step_across_that_top_in_r²SCAN+rVV10": {"gas's_move_Å": 6.2, "film's_largest_move_Å": 0.1, "smallest_ring_found_that_the_gas_passes_through": "Si₉O₉", "larger_ring_found_around_the_gas_at_the_top": "Si₁₁O₁₁", "top_above_the_minima_on_its_two_sides,_at_the_relaxations'_settings_eV": [0.19, 0.15]}}, "cell 3": {"search": "The potential tried 74 windows and relaxed 38 hops among 30 sites, in 15,327 force calls. The path repeats after 11.6 Å. DFT was run at 2 of its 8 tops, and at 4 of rival paths.", "highest_top": {"energy_above_the_free_gas_eV": {"r²SCAN+rVV10": 0.27, "rev-vdW-DF2": 0.27, "PBE0-D3(BJ)": 0.28, "r²SCAN": 0.31}, "r²SCAN+rVV10": {"it_is": "a converged saddle", "zero-point_energy_above_the_free_gas's_eV": 0.04, "gas's_wavenumbers_per_cm": [250, 410], "nearest_contacts_Å": "He···F 2.23, He···F 2.34, He···O 2.41, He···O 2.64, He···O 2.85, He···Si 3.06", "gas's_Bader_charge": -0.01, "from_its_centre_to_the_untouched_film's_nearest_atom_Å": 1.73, "film's_largest_move_Å": "F 0.56", "film's_strain_energy_eV": 0.12, "film's_bonds_changed": "none", "film's_atoms_within_4_Å_of_that_centre": "F -1.28 -0.23 -1.81; F -1.09 -0.47 2.02; O 1.83 1.00 1.21; O 2.44 -0.58 -0.84; O 0.60 -2.43 -1.37; Si 3.02 0.29 0.39; Si -2.55 0.69 -1.66; Si 1.12 2.07 2.14; O -2.14 2.15 -1.11; O 0.10 2.99 1.28; Si 2.15 -2.03 -1.50; Si -0.87 0.23 3.42; O 0.33 1.30 3.31; O -1.68 -3.17 -0.27; O -3.65 0.01 -0.70; Si -0.65 -3.44 -1.48; O 2.32 2.86 -1.39"}}, "barrier_to_diffusion_eV": {"r²SCAN+rVV10": 0.31, "rev-vdW-DF2": 0.33, "PBE0-D3(BJ)": 0.33, "r²SCAN": 0.32}, "the_step_across_that_top_in_r²SCAN+rVV10": {"gas's_move_Å": 4.4, "film's_largest_move_Å": 0.3, "smallest_ring_found_that_the_gas_passes_through": "Si₈O₈", "larger_ring_found_around_the_gas_at_the_top": "Si₉O₉", "top_above_the_minima_on_its_two_sides,_at_the_relaxations'_settings_eV": [0.13, 0.28]}}, "cell 4": {"search": "The potential tried 71 windows and relaxed 12 hops among 19 sites, in 3,072 force calls. The path repeats after 11.8 Å. DFT was run at 3 of its 3 tops, and at 0 of rival paths.", "highest_top": {"energy_above_the_free_gas_eV": {"r²SCAN+rVV10": 0.07, "rev-vdW-DF2": 0.09, "PBE0-D3(BJ)": 0.07, "r²SCAN": 0.12}, "r²SCAN+rVV10": {"it_is": "a converged saddle", "zero-point_energy_above_the_free_gas's_eV": 0.03, "gas's_wavenumbers_per_cm": [140, 340], "nearest_contacts_Å": "He···O 2.52, He···O 2.55, He···O 2.61, He···O 2.82, He···Si 2.95, He···Si 2.97", "gas's_Bader_charge": -0.01, "from_its_centre_to_the_untouched_film's_nearest_atom_Å": 2.41, "film's_largest_move_Å": "O 0.12", "film's_strain_energy_eV": 0.02, "film's_bonds_changed": "none", "film's_atoms_within_4_Å_of_that_centre": "O -0.15 -0.94 -2.33; O -0.02 0.05 2.55; O -0.37 2.28 1.22; O 1.51 -2.26 -0.74; Si 0.22 -2.39 -1.71; Si -0.90 1.40 2.46; O -1.32 1.40 -2.54; O -1.02 -2.94 -0.88; Si -1.33 -0.12 -3.05; O -2.45 1.06 2.23; O -0.17 3.33 -1.18; Si -0.55 3.62 0.35; Si 0.77 -0.79 3.67; Si 3.11 -2.26 -0.57; O -2.72 -0.83 -2.66; O -0.87 -3.46 1.68; Si -1.82 -3.49 0.39; F 3.40 -1.82 0.93; O 1.01 -2.28 3.12"}}, "barrier_to_diffusion_eV": {"r²SCAN+rVV10": 0.11, "rev-vdW-DF2": 0.14, "PBE0-D3(BJ)": 0.11, "r²SCAN": 0.11}, "the_step_across_that_top_in_r²SCAN+rVV10": {"gas's_move_Å": 3.6, "film's_largest_move_Å": 0.0, "smallest_ring_found_that_the_gas_passes_through": "Si₈O₈", "top_above_the_minima_on_its_two_sides,_at_the_relaxations'_settings_eV": [0.07, 0.1]}}, "cell 5": {"search": "The potential tried 72 windows and relaxed 29 hops among 34 sites, in 4,376 force calls. The path repeats after 17.0 Å. DFT was run at 9 of its 9 tops, and at 2 of rival paths.", "highest_top": {"energy_above_the_free_gas_eV": {"r²SCAN+rVV10": 0.03, "rev-vdW-DF2": 0.04, "PBE0-D3(BJ)": 0.01, "r²SCAN": 0.07}, "r²SCAN+rVV10": {"it_is": "a converged saddle", "zero-point_energy_above_the_free_gas's_eV": 0.02, "gas's_wavenumbers_per_cm": [150, 240], "nearest_contacts_Å": "He···O 2.60, He···O 2.66, He···O 2.67, He···F 3.14, He···F 3.23, He···O 3.30", "gas's_Bader_charge": -0.01, "from_its_centre_to_the_untouched_film's_nearest_atom_Å": 2.53, "film's_largest_move_Å": "F 0.15", "film's_strain_energy_eV": 0.01, "film's_bonds_changed": "none", "film's_atoms_within_4_Å_of_that_centre": "O 1.44 2.12 0.40; O -2.49 -0.76 0.54; O 0.48 -2.34 -1.19; F -2.46 1.80 0.73; F 1.68 0.01 -2.76; O 2.41 0.49 2.20; Si 1.84 1.99 1.94; Si -0.75 -2.59 -2.21; Si -2.62 -2.33 0.15; Si -3.36 0.52 0.96; Si 1.70 2.95 -0.94; O 0.37 3.07 -1.83; O -2.11 -2.59 -1.36; O -0.74 -1.43 -3.32; O 0.55 2.37 2.84; O -1.74 -3.21 1.18; Si 1.92 -3.07 -1.35; O 2.77 -2.88 -0.02"}}, "barrier_to_diffusion_eV": {"r²SCAN+rVV10": 0.07, "rev-vdW-DF2": 0.09, "PBE0-D3(BJ)": 0.06, "r²SCAN": 0.07}, "the_step_across_that_top_in_r²SCAN+rVV10": {"gas's_move_Å": 5.1, "film's_largest_move_Å": 0.1, "smallest_ring_found_that_the_gas_passes_through": "Si₁₀O₁₀", "larger_ring_found_around_the_gas_at_the_top": "Si₁₂O₁₂", "top_above_the_minima_on_its_two_sides,_at_the_relaxations'_settings_eV": [0.04, 0.07]}}}, "run_times": ["r²SCAN+rVV10 relaxation and vibrations of the free gas, in VASP (1 atoms): 45 s on 16 vCPUs (AMD EPYC).", "single points in r²SCAN+rVV10, then rev-vdW-DF2, then r²SCAN, then PBE0-D3(BJ), in VASP, 16 runs (1 to 113 atoms): 185 to 2,570 s each on 16 vCPUs (AMD EPYC, Intel Xeon).", "r²SCAN+rVV10 relaxation of the film alone, in VASP, 6 runs (112 atoms): 262 to 528 s each on 16 vCPUs (AMD EPYC).", "the search for sites and paths with the learned potential PET-MAD-S 1.6, 5 runs (113 atoms): 306 to 2,448 s each on 16 vCPUs (AMD EPYC, Intel Xeon).", "r²SCAN+rVV10 relaxation of the gas at a site, in VASP, 20 runs (113 atoms): 155 to 617 s each on 16 vCPUs (AMD EPYC, Intel Xeon).", "r²SCAN+rVV10 search for the saddle at a top, in VASP, 23 runs (113 atoms): 307 to 1,102 s each on 16 vCPUs (AMD EPYC, Intel Xeon).", "r²SCAN+rVV10 relaxations from both sides of the highest top, in VASP, 5 runs (113 atoms): 842 to 1,480 s each on 16 vCPUs (AMD EPYC, Intel Xeon).", "single points in r²SCAN+rVV10, in VASP, 10 runs (112 atoms): 264 to 373 s each on 16 vCPUs (AMD EPYC, Intel Xeon).", "r²SCAN+rVV10 vibrations of the gas in the held film, in VASP, 10 runs (113 atoms): 317 to 590 s each on 16 vCPUs (AMD EPYC, Intel Xeon)."]}